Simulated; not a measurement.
{"formula": "MgSe", "space_group": "F-43m", "property": "phonon spectrum", "method": {"name": "harmonic phonons by finite displacements in r²SCAN+rVV10", "program": "The DFT code for the forces and phonopy 4.13 for the interpolation, with our own scripts for the force constants and sums", "known_error": "In our tests of r²SCAN on insulators without moments, the highest optical frequency at Γ, without any longitudinal shift, was typically 1.3% from the measured one (91 crystals) and the entropy at 298 K 1.2% (62), with nine in ten within about 6 and 4%, but one soft polar mode was 30% too low."}, "notes": ["The force constants are from frozen waves at 11 distinct wavevectors, on a superlattice that is at least 20 Å across.", "The LO–TO splitting is from Born charges and ε∞ found by perturbation theory with r²SCAN.", "The optical frequencies at Γ are without the shift of the longitudinal modes.", "The sums over the modes are given whether or not the crystal survives to each temperature, and leave out anharmonicity and thermal expansion.", "An instability between the calculated wavevectors could be missed, as could a weak one to a uniform strain.", "The Debye temperature is that of a Debye spectrum with the same mean frequency, and can lie far from the usual one, which rests on the sound waves.", "The dispersion's lines are in the reciprocal axes of the conventional cell, and run from Γ up to the wave that doubles the primitive cell. A point with * is interpolated, which is least sure for the lowest branches, and can make a real mode imaginary. At ζ = 0 the longitudinal modes have their shift for that direction.", "The remaining notes are on the crystal's structure and ground state.", "The gap in r²SCAN+rVV10 is typically 20 to 30% too narrow, by our tests."], "structure": {"cell": {"a": 5.928}, "sites": [["Mg", "4a", 0, 0, 0], ["Se", "4c", 0.25, 0.25, 0.25]], "relaxed_in": "r²SCAN+rVV10", "starting_structure": "a calculated one from the Open Quantum Materials Database"}, "values": {"has_imaginary_modes": false, "highest_frequency_cm-1": 345, "optical_frequencies_at_gamma_cm-1": [277, 277, 277], "highest_longitudinal_frequency_at_gamma_cm-1": 345, "frequencies_at_zone_boundary_cm-1": {"L": [56, 56, 170, 274, 274, 311], "X": [83, 83, 172, 268, 268, 323]}, "dispersion_cm-1": {"(ζ, 0, 0)": {"ζ = 0": [0, 0, 0, 277, 277, 345], "ζ = 1/4*": [35, 35, 60, 276, 276, 340], "ζ = 1/2": [64, 64, 116, 271, 271, 335], "ζ = 3/4*": [79, 79, 157, 269, 269, 326], "ζ = 1": [83, 83, 172, 268, 268, 323]}, "(ζ, ζ, 0)": {"ζ = 0": [0, 0, 0, 277, 277, 345], "ζ = 1/4": [33, 55, 89, 274, 275, 334], "ζ = 1/2": [62, 102, 144, 272, 277, 305], "ζ = 3/4": [79, 113, 164, 269, 273, 302], "ζ = 1": [83, 83, 172, 268, 268, 323]}, "(ζ, ζ, ζ)": {"ζ = 0": [0, 0, 0, 277, 277, 345], "ζ = 1/8*": [24, 24, 62, 276, 276, 340], "ζ = 1/4*": [43, 43, 116, 275, 275, 328], "ζ = 3/8*": [54, 54, 155, 274, 274, 316], "ζ = 1/2": [56, 56, 170, 274, 274, 311]}}, "density_of_states": {"bin_width_cm-1": 20, "percent_of_modes": [0, 1, 5, 12, 10, 6, 2, 6, 6, 0, 0, 0, 0, 33, 3, 9, 4, 0]}, "mean_frequency_cm-1": 193, "mean_frequency_by_element_cm-1": {"Mg": 251, "Se": 136}, "debye_temperature_of_the_mean_frequency_K": 371, "widest_gap_cm-1": 96, "branch_groups": [{"branches": 3, "range_cm-1": [0, 172], "kinetic_energy_percent": {"Se": 82, "Mg": 18}}, {"branches": 2, "range_cm-1": [268, 279], "kinetic_energy_percent": {"Mg": 77, "Se": 23}}, {"branches": 1, "range_cm-1": [290, 345], "kinetic_energy_percent": {"Mg": 92}}], "zero_point_energy_meV_per_atom": 35.9, "vibrational_free_energy_meV_per_atom": {"50 K": 35, "100 K": 31, "200 K": 13, "298 K": -15, "600 K": -145, "1000 K": -375}, "vibrational_entropy_J_per_K_mol_atoms": {"50 K": 4.0, "100 K": 11.1, "200 K": 23.4, "298 K": 32.1, "600 K": 48.7, "1000 K": 61.3}, "isochoric_heat_capacity_J_per_K_mol_atoms": {"50 K": 7.0, "100 K": 14.0, "200 K": 20.7, "298 K": 22.9, "600 K": 24.4, "1000 K": 24.7}, "isochoric_specific_heat_at_298_K_J_per_g_K": 0.443, "mean_on_site_force_constant_N_per_m": {"Mg": 100, "Se": 113}, "rms_displacement_along_one_axis_at_298_K_Å": {"Mg": 0.123, "Se": 0.115}, "rms_displacement_along_one_axis_at_0_K_Å": {"Mg": 0.061, "Se": 0.046}}, "measured": ["Measured on MgSe (rock salt, Fm-3m): heat capacity 47.98 J/(mol K) (298 K).", "Measured on MgSe (rock salt, Fm-3m): standard entropy 62.76 J/(mol K), or 31.38 J/(K·mol of atoms) (298 K).", "Measured on MgSe (phase not stated): standard entropy 62.8 J/(mol K) (298 K)."], "ground_state": {"method": "r²SCAN+rVV10", "program": "dft", "energy_above_hull_meV_per_atom": 24, "magnetic_order": "none"}, "notes_on_the_results": {"notes": ["The zone's boundary is listed only where a wave doubles the cell. The softest mode there has 77% of its kinetic energy on Se and 23% on Mg, and moves the atoms mostly across the wavevector.", "The remaining notes are on the crystal's structure and ground state.", "The crystal lies 24 meV per atom above another structure of this formula, a measured one (COD 9008673) in space group Fm-3m."]}, "run_times": {"this_property": ["r²SCAN+rVV10 single point, 6 runs: from 6 s (2 atoms, 8×8×8 k-mesh) to 17 s (4 atoms, 256 k-points) on 4 vCPUs (AMD EPYC), summing to 59 s.", "r²SCAN+rVV10 single point, 18 runs: from 7 s (8 atoms, 128 k-points) to 17 s (16 atoms, 64 k-points) on 16 vCPUs (AMD EPYC), summing to 4.0 min.", "r²SCAN DFPT permittivity and Born charges with their ground state (2 atoms, 6×6×6 k-mesh, 6×6×6 k-mesh for the density and further k-points of its own for the field's response): 4 s on 4 vCPUs (AMD EPYC).", "phonopy, phonon spectrum and thermal properties from given force constants (2 atoms): 2 s on 4 vCPUs (Intel Xeon).", "phonopy, phonon density of states from given force constants (2 atoms): 2 s on 4 vCPUs (Intel Xeon).", "phonopy, phonon dispersion from given force constants (2 atoms): 2 s on 4 vCPUs (Intel Xeon).", "Together these used 68 vCPU-minutes."]}}